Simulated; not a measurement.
{"formula": "Cs2MgPu2Se6", "space_group": "C2/m", "property": "magnetic ground state among collinear orders", "method": {"name": "r²SCAN+rVV10", "program": "dft", "known_error": "On compounds of Ce, Yb and the actinides in our tests, it told rightly whether a magnet has a net moment or is an antiferromagnet in 29 of 41, and gave moments to 30 of 43 that have no magnetic order."}, "notes": ["The moments are spins alone, and a site's is that within a sphere whose radius is about 0.4 of its atom's shortest bond.", "A label such as Se1 counts that element's sites, in the structure's order.", "The values with spin–orbit coupling rest on a further run, with no atom moved and the spins started along c. All the others leave it out. A small change in an actinide's spin doesn't show that the coupling matters little.", "A partly filled 5f shell has several states in r²SCAN, and a calculation can end in one that is up to 0.1 eV per atom above the lowest, with another gap and another ranking of the magnetic orders.", "The moments on plutonium are the spins alone, without the orbital moment, which opposes the spin and is usually as large or larger. The real moments on plutonium, and their order, may be quite different, or they may vanish. With five 5f electrons plutonium's real moment is about 1 μB at most, and with six it is zero, so a larger spin here doesn't mean a larger real moment.", "r²SCAN puts the filled 5f levels of plutonium too high and the empty ones too low, so the real gap may be much wider than r²SCAN's.", "With spin–orbit coupling a gap in r²SCAN+rVV10 is usually too narrow, so it needn't be nearer the real one than the gap without."], "caution": "Some of these results are doubtful; see the notes after them.", "values": {"magnetic_order": "ferromagnetic", "kind_of_order_is_decided_in_this_method": false, "net_moment_μB_per_formula_unit": 8.0, "magnetisation_T": 0.25, "site_moments_μB": {"Pu": 4.18, "Se1": -0.11, "Se2": -0.11}, "with_spin_orbit": {"sizes_of_spin_moments_μB": {"Pu": 3.97}, "net_spin_moment_μB_per_formula_unit": 7.75}, "without_it_on_the_same_k_points": {"sizes_of_spin_moments_μB": {"Pu": 4.18}, "net_spin_moment_μB_per_formula_unit": 8.0}, "list_of_orders": [{"order": "spins opposed in none of the Pu–Pu pairs at 4.05 Å, none at 4.13 Å and all at 8.75 Å", "energy_meV_per_magnetic_atom": -0.2}, {"order": "parallel spins", "energy_meV_per_magnetic_atom": 0}, {"order": "spins opposed in none of the Pu–Pu pairs at 4.05 Å, half at 4.13 Å and all at 8.75 Å", "energy_meV_per_magnetic_atom": 10.2}, {"order": "spins opposed in none of the Pu–Pu pairs at 4.05 Å, half at 4.13 Å and none at 8.75 Å", "energy_meV_per_magnetic_atom": 10.3}, {"order": "spins opposed in all of the Pu–Pu pairs at 4.05 Å, half at 4.13 Å and none at 8.75 Å", "energy_meV_per_magnetic_atom": 19.1}]}, "structure": {"cell": {"a": 7.196, "b": 12.161, "c": 8.746, "beta": 104.98}, "sites": [["Cs", "4g", 0, 0.1673, 0], ["Mg", "2c", 0, 0, 0.5], ["Pu", "4h", 0, 0.3334, 0.5], ["Se", "4i", 0.27, 0, 0.3188], ["Se", "8j", 0.2261, 0.1655, 0.6797]], "relaxed_in": "r²SCAN+rVV10", "starting_structure": "a calculated one from the Alexandria database"}, "ground_state": {"method": "r²SCAN+rVV10", "program": "dft", "energy_above_hull_meV_per_atom": 58}, "notes_on_the_results": {"notes": ["By their coarse meshes of k-points, the list's energies can be several meV off.", "The magnetic order is undecided, since the lowest states are too close to rank with confidence. One of them has opposed spins and no net moment, and the values are for another.", "No state is clearly lower than this one, of those found from 12 collinear starts. The list's distances and energies, per Pu, are from rougher runs with fewer k-points, on the structure relaxed from parallel spins. With the full k-points, and relaxed only where that promised a gain, the best other state lies 0.1 meV per Pu lower. That is so slight that parallel spins are shown by convention. The list leaves out further states, from +19.4 up."]}}